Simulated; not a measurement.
{"series": "Responses to fields and strains: ZrO2 with n Ga on cation sites and n Nb on cation sites, in a cell of 32 formula units, stress-free", "what_changes": "the number n", "about": "These values are gathered from the members' own records, and the series may have further members that aren't given here. A pair of members is compared in the methods that have both. The methods disagree on it if two put it in opposite orders, each by more than any stated margin, and it's otherwise too close to tell if one is within that margin. Signs are counted likewise. A percentage is null where the mean size is within the margin. Agreement between methods doesn't show that they're right.", "quantities": [{"quantity": "the polar phase's mean static permittivity", "methods_and_checks": ["DFT, for one domain at 0 K, from structures that the learned potential PET-MAD proposed. Each functional has its own relaxations. Against measurements, the static permittivity of stress-free cells in r²SCAN+rVV10 had errors of −31 to +145% (8 values) in HfO2 and its alloys and −11 to +27% (6 values) in ZrO2 and its alloys."], "members": [{"member": "n = 0 (Zr32O64)", "r²SCAN+rVV10": 25.0, "r²SCAN": 25.8, "PBEsol": 26.4, "LDA": 24.5, "HSE06": 24.8}, {"member": "n = 1 (Zr30GaNbO64)", "r²SCAN+rVV10": 25.9, "r²SCAN": 26.9, "PBEsol": 27.3, "LDA": 25.4, "HSE06": 25.9}, {"member": "n = 2 (Zr28Ga2Nb2O64)", "r²SCAN+rVV10": 26.5, "r²SCAN": 27.8, "PBEsol": 27.8, "LDA": 25.8, "HSE06": 27.1}, {"member": "n = 4 (Zr24Ga4Nb4O64)", "note": "No value in r²SCAN+rVV10. It relaxed to a structure nearer to the tetragonal phase."}], "agreement": {"margin": 0.3, "all methods": {"on_each_member's_sign": {"agree": 3, "disagree": 0}, "on_each_pair's_order": {"agree": 3, "disagree": 0}}, "r²SCAN against r²SCAN+rVV10": {"on_each_member's_sign": {"agree": 3, "disagree": 0}, "on_each_pair's_order": {"agree": 3, "disagree": 0}, "mean_difference": 1.03, "mean_absolute_difference_as_percent_of_the_mean_size": 4.0, "mean_absolute_difference_in_changes_between_members_as_percent_of_their_mean_size": 33.3}, "PBEsol against r²SCAN+rVV10": {"on_each_member's_sign": {"agree": 3, "disagree": 0}, "on_each_pair's_order": {"agree": 3, "disagree": 0}, "mean_difference": 1.37, "mean_absolute_difference_as_percent_of_the_mean_size": 5.3, "mean_absolute_difference_in_changes_between_members_as_percent_of_their_mean_size": 6.7}, "LDA against r²SCAN+rVV10": {"on_each_member's_sign": {"agree": 3, "disagree": 0}, "on_each_pair's_order": {"agree": 3, "disagree": 0}, "mean_difference": -0.567, "mean_absolute_difference_as_percent_of_the_mean_size": 2.2, "mean_absolute_difference_in_changes_between_members_as_percent_of_their_mean_size": 13.3}, "HSE06 against r²SCAN+rVV10": {"on_each_member's_sign": {"agree": 3, "disagree": 0}, "on_each_pair's_order": {"agree": 3, "disagree": 0}, "mean_difference": 0.133, "mean_absolute_difference_as_percent_of_the_mean_size": 1.0, "mean_absolute_difference_in_changes_between_members_as_percent_of_their_mean_size": 53.3}}}, {"quantity": "the polar phase's e33, in C/m²", "methods_and_checks": ["DFT, for one domain at 0 K, from structures that the learned potential PET-MAD proposed. Each functional has its own relaxations. Signs are for an axis along the polarisation, as counted from the fluorite structure. This quantity wasn't checked against measurements in HfO2 or ZrO2."], "members": [{"member": "n = 0 (Zr32O64)", "r²SCAN+rVV10": -1.66, "r²SCAN": -1.48, "PBEsol": -1.56, "LDA": -1.78, "HSE06": -1.41}, {"member": "n = 1 (Zr30GaNbO64)", "r²SCAN+rVV10": -1.8, "r²SCAN": -1.66, "PBEsol": -1.68, "LDA": -1.88, "HSE06": -1.58}, {"member": "n = 2 (Zr28Ga2Nb2O64)", "r²SCAN+rVV10": -1.87, "r²SCAN": -1.78, "PBEsol": -1.73, "LDA": -1.92, "HSE06": -1.77}, {"member": "n = 4 (Zr24Ga4Nb4O64)", "note": "No value in r²SCAN+rVV10. It relaxed to a structure nearer to the tetragonal phase."}], "agreement": {"margin": 0.015, "all methods": {"on_each_member's_sign": {"agree": 3, "disagree": 0}, "on_each_pair's_order": {"agree": 3, "disagree": 0}}, "r²SCAN against r²SCAN+rVV10": {"on_each_member's_sign": {"agree": 3, "disagree": 0}, "on_each_pair's_order": {"agree": 3, "disagree": 0}, "mean_difference": 0.137, "mean_absolute_difference_as_percent_of_the_mean_size": 7.7, "mean_absolute_difference_in_changes_between_members_as_percent_of_their_mean_size": 42.9}, "PBEsol against r²SCAN+rVV10": {"on_each_member's_sign": {"agree": 3, "disagree": 0}, "on_each_pair's_order": {"agree": 3, "disagree": 0}, "mean_difference": 0.12, "mean_absolute_difference_as_percent_of_the_mean_size": 6.8, "mean_absolute_difference_in_changes_between_members_as_percent_of_their_mean_size": 19.0}, "LDA against r²SCAN+rVV10": {"on_each_member's_sign": {"agree": 3, "disagree": 0}, "on_each_pair's_order": {"agree": 3, "disagree": 0}, "mean_difference": -0.0833, "mean_absolute_difference_as_percent_of_the_mean_size": 4.7, "mean_absolute_difference_in_changes_between_members_as_percent_of_their_mean_size": 33.3}, "HSE06 against r²SCAN+rVV10": {"on_each_member's_sign": {"agree": 3, "disagree": 0}, "on_each_pair's_order": {"agree": 3, "disagree": 0}, "mean_difference": 0.19, "mean_absolute_difference_as_percent_of_the_mean_size": 10.7, "mean_absolute_difference_in_changes_between_members_as_percent_of_their_mean_size": 71.4}}}, {"quantity": "the polar phase's d33 with its plane clamped, in pm/V", "methods_and_checks": ["DFT, for one domain at 0 K, from structures that the learned potential PET-MAD proposed. Each functional has its own relaxations. Signs are for an axis along the polarisation, as counted from the fluorite structure. This quantity wasn't checked against measurements in HfO2 or ZrO2."], "members": [{"member": "n = 0 (Zr32O64)", "r²SCAN+rVV10": -4.43, "r²SCAN": -3.9, "PBEsol": -4.29, "LDA": -4.76, "HSE06": -3.56}, {"member": "n = 1 (Zr30GaNbO64)", "r²SCAN+rVV10": -4.81, "r²SCAN": -4.38, "PBEsol": -4.63, "LDA": -5.04, "HSE06": -4.03}, {"member": "n = 2 (Zr28Ga2Nb2O64)", "r²SCAN+rVV10": -5.0, "r²SCAN": -4.8, "PBEsol": -4.78, "LDA": -5.11, "HSE06": -4.68}, {"member": "n = 4 (Zr24Ga4Nb4O64)", "note": "No value in r²SCAN+rVV10. It relaxed to a structure nearer to the tetragonal phase."}], "agreement": {"margin": 0.05, "all methods": {"on_each_member's_sign": {"agree": 3, "disagree": 0}, "on_each_pair's_order": {"agree": 3, "disagree": 0}}, "r²SCAN against r²SCAN+rVV10": {"on_each_member's_sign": {"agree": 3, "disagree": 0}, "on_each_pair's_order": {"agree": 3, "disagree": 0}, "mean_difference": 0.387, "mean_absolute_difference_as_percent_of_the_mean_size": 8.1, "mean_absolute_difference_in_changes_between_members_as_percent_of_their_mean_size": 57.9}, "PBEsol against r²SCAN+rVV10": {"on_each_member's_sign": {"agree": 3, "disagree": 0}, "on_each_pair's_order": {"agree": 3, "disagree": 0}, "mean_difference": 0.18, "mean_absolute_difference_as_percent_of_the_mean_size": 3.8, "mean_absolute_difference_in_changes_between_members_as_percent_of_their_mean_size": 14.0}, "LDA against r²SCAN+rVV10": {"on_each_member's_sign": {"agree": 3, "disagree": 0}, "on_each_pair's_order": {"agree": 3, "disagree": 0}, "mean_difference": -0.223, "mean_absolute_difference_as_percent_of_the_mean_size": 4.7, "mean_absolute_difference_in_changes_between_members_as_percent_of_their_mean_size": 38.6}, "HSE06 against r²SCAN+rVV10": {"on_each_member's_sign": {"agree": 3, "disagree": 0}, "on_each_pair's_order": {"agree": 3, "disagree": 0}, "mean_difference": 0.657, "mean_absolute_difference_as_percent_of_the_mean_size": 13.8, "mean_absolute_difference_in_changes_between_members_as_percent_of_their_mean_size": 96.5}}}, {"quantity": "the tetragonal phase's mean static permittivity", "methods_and_checks": ["DFT, for one domain at 0 K, from structures that the learned potential PET-MAD proposed. Each functional has its own relaxations. Against measurements, the static permittivity of stress-free cells in r²SCAN+rVV10 had errors of −31 to +145% (8 values) in HfO2 and its alloys and −11 to +27% (6 values) in ZrO2 and its alloys."], "members": [{"member": "n = 0 (Zr32O64)", "r²SCAN+rVV10": 48.7, "r²SCAN": 56.8, "PBEsol": 51.5, "LDA": 40.2, "HSE06": 52.3}, {"member": "n = 1 (Zr30GaNbO64)", "r²SCAN+rVV10": 50.5, "r²SCAN": 58.3, "PBEsol": 54.3, "LDA": 41.0, "HSE06": 55.4}, {"member": "n = 2 (Zr28Ga2Nb2O64)", "note": "In r²SCAN and HSE06 the tetragonal cell has distorted with the cell's own period, and only 71 to 79% of the Hf and Zr that could have eight bonds keep them. That can halve its permittivity. The other methods are in a less distorted form. In r²SCAN+rVV10 the tetragonal cell would deform if it were wholly free, so its permittivity is only that of a held cell. The other methods weren't tested for that.", "PBEsol": 63.8, "LDA": 44.9, "HSE06": 45.5}, {"member": "n = 4 (Zr24Ga4Nb4O64)", "note": "In every method the tetragonal cell has distorted with the cell's own period, and only 46 to 79% of the Hf and Zr that could have eight bonds keep them. That can halve its permittivity. In r²SCAN+rVV10 the tetragonal cell would deform if it were wholly free, so its permittivity is only that of a held cell. The other methods weren't tested for that. The tetragonal phase's ions don't respond linearly to fields of ±1 MV/cm in r²SCAN+rVV10, so its linear values may hold only for much smaller ones.", "PBEsol": 42.7, "LDA": 38.6, "HSE06": 44.9}]}, {"quantity": "the monoclinic phase's mean static permittivity", "methods_and_checks": ["DFT, for one domain at 0 K, from structures that the learned potential PET-MAD proposed. Each functional has its own relaxations. Against measurements, the static permittivity of stress-free cells in r²SCAN+rVV10 had errors of −31 to +145% (8 values) in HfO2 and its alloys and −11 to +27% (6 values) in ZrO2 and its alloys."], "members": [{"member": "n = 0 (Zr32O64)", "r²SCAN+rVV10": 19.8, "r²SCAN": 20.1, "PBEsol": 20.6, "LDA": 19.5, "HSE06": 19.2}, {"member": "n = 1 (Zr30GaNbO64)", "r²SCAN+rVV10": 20.3, "r²SCAN": 20.6, "PBEsol": 21.1, "LDA": 20.0, "HSE06": 19.8}, {"member": "n = 2 (Zr28Ga2Nb2O64)", "r²SCAN+rVV10": 20.7, "r²SCAN": 21.0, "PBEsol": 21.6, "LDA": 20.5, "HSE06": 20.3}, {"member": "n = 4 (Zr24Ga4Nb4O64)", "r²SCAN+rVV10": 21.7, "r²SCAN": 22.0, "PBEsol": 22.6, "LDA": 21.2, "HSE06": 21.1}], "agreement": {"margin": 0.2, "all methods": {"on_each_member's_sign": {"agree": 4, "disagree": 0}, "on_each_pair's_order": {"agree": 6, "disagree": 0}}, "r²SCAN against r²SCAN+rVV10": {"on_each_member's_sign": {"agree": 4, "disagree": 0}, "on_each_pair's_order": {"agree": 6, "disagree": 0}, "mean_difference": 0.3, "mean_absolute_difference_as_percent_of_the_mean_size": 1.5, "mean_absolute_difference_in_changes_between_members_as_percent_of_their_mean_size": 0.0}, "PBEsol against r²SCAN+rVV10": {"on_each_member's_sign": {"agree": 4, "disagree": 0}, "on_each_pair's_order": {"agree": 6, "disagree": 0}, "mean_difference": 0.85, "mean_absolute_difference_as_percent_of_the_mean_size": 4.1, "mean_absolute_difference_in_changes_between_members_as_percent_of_their_mean_size": 6.6}, "LDA against r²SCAN+rVV10": {"on_each_member's_sign": {"agree": 4, "disagree": 0}, "on_each_pair's_order": {"agree": 6, "disagree": 0}, "mean_difference": -0.325, "mean_absolute_difference_as_percent_of_the_mean_size": 1.6, "mean_absolute_difference_in_changes_between_members_as_percent_of_their_mean_size": 14.8}, "HSE06 against r²SCAN+rVV10": {"on_each_member's_sign": {"agree": 4, "disagree": 0}, "on_each_pair's_order": {"agree": 6, "disagree": 0}, "mean_difference": -0.525, "mean_absolute_difference_as_percent_of_the_mean_size": 2.5, "mean_absolute_difference_in_changes_between_members_as_percent_of_their_mean_size": 11.5}}}]}